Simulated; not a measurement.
{"formula": "La2GaSn", "space_group": "Amm2", "property": "plasma frequency and Fermi velocity", "method": {"name": "r²SCAN", "program": "The DFT code and BoltzTraP2 26.3.1", "known_error": "In our tests on 28 metals, its plasma frequencies missed the measured ones by 13% in the median and were mostly too high, most of all in the magnets Fe and FeSn, at 1.7 and 2.6 times the measured."}, "notes": ["BoltzTraP2 interpolated the bands from 268 irreducible k-points. The sums over the Fermi surface are at 300 K, without spin–orbit coupling. The plasma frequency is Drude's, unscreened. All electrons are taken to have one mean free path λ, which isn't calculated. Correlations that make electrons heavier are left out.", "These are the figures of the magnetic order that is given, and can change much with that order.", "The remaining notes are on the crystal's structure and ground state.", "r²SCAN can give a metal moments that are too large, or that the real one lacks, and can choose the wrong order."], "caution": "The crystal's structure or ground state is in some doubt; see the notes after the results.", "structure": {"cell": {"a": 4.358, "b": 4.716, "c": 11.815}, "sites": [["La", "2a", 0, 0, 0], ["La", "2b", 0.5, 0, 0.2829], ["Ga", "2a", 0, 0, 0.7219], ["Sn", "2b", 0.5, 0, 0.5725]], "relaxed_in": "r²SCAN", "starting_structure": "a calculated one, made by putting other elements into a structure from the Materials Project or the Crystallography Open Database and relaxing it with the learned potential PET-OMat"}, "values": {"plasma_frequency_eV": 2.55, "rms_fermi_velocity_1e5_m_per_s": 4.15, "resistivity_times_mean_free_path_1e-16_ohm_m2": 33.9, "lowest_plasma_frequency_eV": 1.76, "highest_plasma_frequency_eV": 3.55, "resistivity_times_mean_free_path_along_best_axis_1e-16_ohm_m2": 17.8, "resistivity_times_mean_free_path_along_worst_axis_1e-16_ohm_m2": 66.6, "spin_polarisation_of_current_percent": 70}, "ground_state": {"method": "r²SCAN", "program": "dft", "energy_above_hull_meV_per_atom": 29, "magnetic_order": "ferromagnetic", "kind_of_order_is_decided_in_this_method": false}, "notes_on_the_results": {"notes": ["The plasma frequency is 3.55 eV along a, 1.98 along c and 1.76 along b, with a root mean square of 2.55.", "The resistivity times λ is 17.8 × 10⁻¹⁶ Ω m² along a, 58.5 along c and 66.6 along b, with a harmonic mean of 33.9.", "The mean plasma frequency is 2.36 eV for the majority spin and 0.98 eV for the minority spin, which add in squares. In these sums the two spins have 0.28 and 0.16 states per eV and atom, with root-mean-square velocities of 4.79 and 2.66 × 10⁵ m/s. With one relaxation time, the current's spin polarisation is 70%, in favour of the majority spin.", "The remaining notes are on the crystal's structure and ground state.", "The magnetic order is undecided, since the lowest states are too close to rank with confidence."]}, "run_times": {"this_property": ["r²SCAN single point with band energies, 3 runs (4 atoms, 1,760 k-points, spin-polarised): from 27 s (bands at 112 k-points) to 38 s (bands at 320 k-points) on 16 vCPUs (AMD EPYC), summing to 97 s.", "BoltzTraP2, band interpolation and Boltzmann transport, 2 runs (4 atoms, 6 bands): 4 s (112 irreducible k-points) and 4 s (268 irreducible k-points) on 4 vCPUs (AMD EPYC).", "Together these used 26 vCPU-minutes."]}}